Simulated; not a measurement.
{"material": "amorphous Co₇₃B₁₆Hf₆Si₅", "nominal_atomic_percent": {"B": 16.0, "Co": 73.0, "Hf": 6.0, "Si": 5.0}, "how_its_cells_were_made": "The learned potential PET-OMat-S 1.0 cooled 4 melts of about 100 atoms (starting temperature 2500 to 2800 K) at 69 to 76 K/ps, with its pressure corrected to DFT's, to 45% of their starting temperature, and then to 300 K in a few ps. VASP, in r²SCAN at one k-point, with collinear spin from a ferromagnetic start, then relaxed each glass's atoms and volume at 0 K. So fast a quench leaves more disorder than a real glass has, and the composition may really crystallise or unmix.", "cell": "Number 3 of 4. One cell's values scatter about the glass's.", "atoms_in_the_cell": {"B": 16, "Co": 72, "Hf": 6, "Si": 5}, "structure": {"method": "A learned potential's quench, relaxed in r²SCAN by VASP.", "cubic_cell_side_angstrom": 10.13, "positions_angstrom": {"B": [[2.35, 6.57, 6.32], [2.51, 8.35, 6.18], [2.31, 4.6, 0.96], [8.88, 4.42, 9.48], [3.15, 0.29, 1.21], [1.39, 4.47, 3.86], [7.92, 2.92, 4.49], [6.52, 3.77, 3.81], [6.87, 9.5, 0.63], [7.53, 6.73, 8.12], [5.87, 5.86, 0.9], [0.76, 1.08, 4.5], [9.33, 1.06, 9.7], [5.02, 1.59, 5.38], [3.93, 3.18, 5.73], [3.65, 3.19, 8.69]], "Co": [[5.72, 1.56, 9.64], [9.22, 0.83, 7.49], [1.44, 1.51, 8.18], [0.42, 7.7, 5.87], [8.02, 2.48, 8.85], [4.25, 9.52, 5.88], [8.6, 9.1, 5.75], [6.67, 7.39, 4.59], [2.26, 2.73, 4.24], [2.74, 1.17, 5.8], [0.12, 9.3, 3.88], [7.7, 1.29, 1.0], [7.03, 4.07, 0.3], [6.63, 1.64, 3.68], [6.44, 8.1, 9.23], [7.8, 4.69, 7.77], [2.87, 4.94, 5.23], [2.35, 3.36, 7.06], [6.9, 1.37, 6.95], [4.71, 9.36, 10.09], [8.81, 1.07, 4.88], [0.58, 9.69, 8.94], [3.11, 4.65, 2.75], [3.47, 2.39, 1.65], [9.66, 1.31, 2.5], [3.48, 8.69, 2.12], [9.09, 9.35, 0.62], [4.24, 4.35, 0.11], [0.09, 3.56, 8.27], [1.15, 3.25, 2.08], [7.55, 0.09, 8.98], [4.1, 7.17, 5.28], [8.44, 6.74, 6.35], [5.24, 5.23, 4.6], [6.04, 7.93, 1.62], [9.92, 3.14, 4.11], [0.86, 9.95, 6.35], [1.95, 3.14, 9.81], [4.42, 6.62, 2.87], [5.83, 3.45, 8.38], [7.88, 4.93, 4.87], [1.12, 1.07, 0.57], [4.34, 4.77, 7.18], [2.51, 8.72, 9.94], [4.17, 0.76, 3.71], [0.31, 5.11, 0.49], [7.26, 6.0, 2.73], [2.18, 6.61, 1.25], [6.18, 6.04, 6.56], [1.46, 7.74, 7.83], [9.84, 7.34, 2.06], [4.59, 3.04, 3.87], [4.26, 6.97, 0.35], [2.87, 9.83, 7.81], [8.52, 2.99, 6.42], [5.84, 5.73, 8.98], [5.42, 0.28, 1.84], [9.5, 2.87, 0.57], [3.4, 1.19, 9.55], [1.15, 9.09, 1.73], [9.78, 5.16, 2.9], [4.4, 1.89, 7.32], [5.36, 9.93, 7.9], [1.92, 0.88, 2.82], [5.47, 4.53, 2.25], [9.64, 6.07, 8.4], [2.41, 9.33, 4.39], [8.02, 3.53, 2.44], [6.39, 10.05, 5.22], [8.91, 8.37, 8.13], [0.54, 2.23, 6.15], [6.12, 3.36, 5.88]], "Hf": [[7.8, 9.39, 2.98], [0.3, 5.04, 6.01], [2.14, 5.44, 8.73], [8.12, 6.58, 0.33], [1.79, 6.9, 3.79], [4.19, 7.55, 7.9]], "Si": [[5.85, 2.48, 1.69], [6.75, 8.41, 6.89], [9.03, 7.06, 4.17], [0.49, 7.49, 9.96], [5.08, 8.77, 3.71]]}}, "density": {"method": "The volume that VASP's r²SCAN gave after the learned potential's quench.", "known_error": "Against 31 measured amorphous metals it was 3% high on average, and its root-mean-square error in a change was 9%.", "g_per_cm3": 8.99}}